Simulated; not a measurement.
{"formula": "AgAl3As2Se2", "space_group": "P-4m2", "property": "point defect", "of": {"defect": "C on As's site"}, "method": {"name": "DD-RSH-CAM supercell at one k-point, with the atoms held where r²SCAN left them after a search in PBEsol, and corrected for its size", "program": "VASP 6.6.1, with our DFT code for the band gap and the permittivities, and pydefect 0.10.1 for the correction", "known_error": "Four deep acceptors' levels were 0.4 to 1.2 eV deeper than measured."}, "notes": ["Charges from +1 to −1 were calculated, in a supercell of 64 atoms whose images lie 11.3 Å apart. There, at one mean-value k-point, away from Γ, VASP relaxed seven defect structures with PBEsol, and then, with r²SCAN, the best at each charge that the defect held. A relaxation stops, often at its first step in the second functional, once it is predicted to gain under 4 meV more in the first or 8 meV in the second, and that gain is counted. One that runs out of steps may have up to 50 meV left. The size correction (after Kumagai and Oba) uses a static permittivity of 8.9 to 9.4 by axis.", "Only the nearest neighbours are listed, so longer bonds may be left out.", "A shallow level's depth isn't the hybrid's own, since the model takes its mass and permittivity from the study in r²SCAN.", "The remaining notes are on the crystal's structure and ground state.", "r²SCAN puts Cu's and Ag's filled d levels too high, so such a compound's gap is typically 0.6 to 1.1 eV too narrow, and can close."], "caution": "Some of these results are doubtful; see the notes after them.", "values": {"host_band_gap_eV": 2.44, "stable_charges": [0, -1], "transition_levels": [{"charges": "0/-1", "above_valence_band_eV": 0.14, "below_conduction_band_eV": 2.3, "kind": "shallow acceptor"}]}, "structure": {"cell": {"a": 3.989, "c": 11.963}, "sites": [["Ag", "1a", 0, 0, 0], ["Al", "1d", 0, 0, 0.5], ["Al", "2f", 0.5, 0.5, 0.2622], ["As", "2g", 0, 0.5, 0.3806], ["Se", "2g", 0, 0.5, 0.8536]], "relaxed_in": "r²SCAN", "starting_structure": "a calculated one, made by putting other elements into a structure from the Materials Project or the Crystallography Open Database and relaxing it with the learned potential PET-OMat"}, "ground_state": {"method": "r²SCAN", "program": "our DFT code", "energy_above_hull_meV_per_atom": 18, "magnetic_order": "none"}, "notes_on_the_results": {"notes": ["VASP then ran DD-RSH-CAM on two of the defect's structures and on the perfect cell, with the atoms held. Those are the states that were stable in r²SCAN or might become so, and the hybrid hasn't tested any other charge. The valence-band top is the perfect cell's highest level, moved by r²SCAN's step from its k-point to the true top, and the gap of 2.4 eV is DD-RSH-CAM's by our DFT code. DD-RSH-CAM's share of exact exchange falls from 100% at short range to 14% at long range, which is the inverse of the crystal's electronic permittivity, and is half way between at 0.4 Å.", "As the Fermi level rises through the gap, the defect's charge goes from 0 to −1. (0/−1) is shallow: no deeper state of its hole was found, and a hydrogen-like model with a calculated band mass of 0.86 free-electron masses binds it by roughly 0.14 eV. No positive state was found to be stable in the gap.", "Counting from the valence-band top, the study from r²SCAN's energies, in HSE06's gap of 2.1 eV, has (0/−1) shallow, about 0.14 eV from the valence-band top by a hydrogen-like model.", "At a charge of −1, it has 4 Al at 2.00 Å, where As had 4 Al at 2.45 Å.", "In DD-RSH-CAM some of the charge is in a band at a charge of 0, so that state is left out.", "These further numbers aren't settled. A state at a charge of 0 isn't counted, since some of the charge is in a band. If it is counted, then by DD-RSH-CAM's own states, at 0 and −1, (0/−1) lies 0.28 eV above the valence-band top. The energy of so spread a hole depends on the cell. At its one k-point, the perfect crystal's highest filled level lies 0.07 eV below the valence-band top, and the hole gains up to 0.22 eV by exchange with itself."]}, "run_times": {"this_property": ["Our DFT code, r²SCAN DFPT permittivity and Born charges with their ground state (8 atoms, 100 k-points, further k-points of its own for the field's response): 1.7 min on 4 vCPUs (Intel Xeon).", "Our DFT code, RPA@r²SCAN dielectric matrix at one q-point with its ground state (8 atoms, 4 k-points, 794 empty bands, 150 eV screening cutoff): 13 s on 16 vCPUs (AMD EPYC).", "Our DFT code, DD-RSH-CAM single point (8 atoms, 50 k-points): 36 s on 16 vCPUs (AMD EPYC).", "Our DFT code, DD-RSH-CAM's screened stand-in single point with band energies (8 atoms, 50 k-points, bands at 2 k-points): 74 s on 16 vCPUs (AMD EPYC).", "Our DFT code, r²SCAN single point (8 atoms, 50 k-points): 8 s on 4 vCPUs (AMD EPYC).", "Our DFT code, HSE06 single point with band energies (8 atoms, 50 k-points, bands at 2 k-points): 29 s on 16 vCPUs (AMD EPYC).", "Our DFT code, r²SCAN single point with band energies (8 atoms, 150 k-points, bands at 4 k-points): 11 s on 4 vCPUs (AMD EPYC).", "Our DFT code, r²SCAN DFPT Γ-point phonons, permittivity and Born charges with their ground state (8 atoms, 100 k-points, further k-points of its own for the field's response): 30 s on 16 vCPUs (AMD EPYC).", "pydefect, finite-size charge corrections, 7 runs: 2 to 3 s each on 4 vCPUs, summing to 16 s.", "Its runs, timed or not, include those on the perfect crystal, and the semilocal search for the defect's structures."]}}